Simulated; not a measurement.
{"formula": "KAgYBr6", "space_group": "C2", "property": "refractive index and optical absorption", "method": {"name": "r²SCAN+rVV10 by independent particles, moved to HSE06's gap, without excitons, local fields, phonons or spin–orbit coupling", "program": "dft", "known_error": "We have no test on magnets, and in our tests on 54 other crystals with direct gaps over 1.2 eV, it missed the refractive index measured below the gap by 3% on average."}, "notes": ["The onsets share the error of HSE06's gap. We have no test on such magnets, and in our tests on 44 magnetic insulators of 3d metals HSE06 missed the measured gap by 0.7 eV on average.", "The remaining notes are on the crystal's structure and ground state.", "Without a U, the gap in r²SCAN+rVV10 of a compound with moments on an open d shell can be several times too narrow.", "r²SCAN+rVV10 can choose the wrong magnetic order, or give one to a crystal that really has none."], "caution": "Some of these results are doubtful; see the notes after them.", "structure": {"cell": {"a": 7.454, "b": 11.746, "c": 6.976, "beta": 94.93}, "sites": [["K", "2a", 0, 0, 0], ["Ag", "2b", 0, 0.3199, 0.5], ["Y", "2b", 0, 0.6664, 0.5], ["Br", "4c", 0.1208, 0.4802, 0.7375], ["Br", "4c", 0.1845, 0.804, 0.7602], ["Br", "4c", 0.187, 0.1655, 0.7034]], "relaxed_in": "r²SCAN+rVV10", "starting_structure": "a calculated one from the Alexandria database"}, "values": {"refractive_index_at_long_wavelengths": 2.04, "electronic_permittivity": 4.16, "refractive_index_at_589_nm": 1.8, "refractive_index_at_589_nm_by_polarisation": {"along b": 1.72, "at 16° from a": 1.71, "at 21° from c": 2.07}, "birefringence_at_long_wavelengths": 0.37, "birefringence_at_589_nm": 0.359, "abbe_number": null, "onset_of_direct_absorption_at_1_per_μm_eV": 1.28, "onset_above_band_gap_eV": 0.11, "onset_of_direct_absorption_at_10_per_μm_eV": 1.29, "direct_absorption_at_589_nm_per_μm": 14, "efficiency_of_an_ideal_solar_cell_0.5_μm_thick_by_direct_absorption_percent": 25.6}, "ground_state": {"method": "r²SCAN+rVV10", "program": "dft", "energy_above_hull_meV_per_atom": 53, "magnetic_order": "antiferromagnetic"}, "notes_on_the_results": {"notes": ["Every transition is moved up by 0.74 eV, which makes the least direct gap 1.28 eV, as in HSE06. The band gap in HSE06 is 1.17 eV, and without phonons nothing is absorbed between the two.", "The transition across r²SCAN+rVV10's least direct gap is weak: its Kane energy 2|p|²/m is 0.01 eV, as a mean over polarisations. No transition at that point up to 3.0 eV higher has a mean Kane energy of 1 eV. But absorption is strong just above that gap, so the transition across the least direct gap doesn't describe the edge.", "Up to 8 eV, the mean ε₂, smoothed by 0.1 eV, has peaks of 2.7 at 2.1 eV, 1.7 at 3.7 eV, 0.22 at 4.5 eV and 3.4 at 6.2 eV.", "Light of 589 nm lies above the direct gap, so the index there is the real part of a complex one, which we haven't tested and which can change fast with the wavelength. The mean index doesn't rise from 656 nm to 486, where it is 2.50 and 1.53, so it has no Abbe number.", "Sunlight (AM1.5G) offers 41.4 mA/cm² above the band gap of 1.17 eV, of which a film 500 nm thick on a mirror, with no reflection at its front, absorbs 31.9 by direct transitions. With only the radiative loss of a perfect absorber with that gap, a film's efficiency would be 25.6%. That is as uncertain as the absorption near the edge.", "The shift exceeds the gap that it corrects, so the strength of the absorption near the edge is uncertain. Where that absorption is strong, the index is uncertain too, even at long wavelengths. In a magnet one shift for all transitions is crude, and those within an ion's own shell, which colour many such crystals, are missing."]}, "run_times": {"this_property": ["HSE06 single point with band energies (18 atoms, 12 k-points, bands at 9 k-points, spin-polarised): 61 s on 32 vCPUs (Intel Xeon).", "r²SCAN+rVV10 single point with independent-particle optics (18 atoms, 64 k-points, 195 bands, k·p interpolation between the k-points, spin-polarised): 3.8 min on 16 vCPUs (Intel Xeon).", "r²SCAN+rVV10 single point with independent-particle optics (18 atoms, 64 k-points, 1 k-point for the optics, 40 empty bands, spin-polarised): 90 s on 16 vCPUs (Intel Xeon).", "Together these used 2.0 vCPU-hours."]}}